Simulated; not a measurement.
{"material": "amorphous SiO₂/largely crystalline HfO₂ with an oxide layer of 75% Ca and 25% P", "family": "dipole layers between amorphous silica and largely crystalline hafnia", "design": {"dopant": "P", "codopant": "Ca", "share": 75}, "added_cations_1e14_per_cm2": {"Ca": 5.44, "P": 1.81}, "method": "Learned potentials made this structure. NEP89 quenched the two films, and PET-MAD relaxed them, and then, with every mass set to 25 u, melted the middle of the stack at 5000 K, held it at 3200 K for 4.5 ps, cooled it to 1400 K in 9 ps and then to 100 K, and relaxed it. r²SCAN at 500 eV (PAW, Γ point, dipole correction) then relaxed it for up to 12 steps, towards 0.12 eV/Å. Atoms tagged 0 stayed where the potentials put them, and those tagged 2 moved as one body. The undoped stacks' and crystalline oxides' values were calculated beforehand in the DFT code, with the same PAW files. A threshold shift is the vacuum step of a blank, which is the same stack with a layer of HfO₂, less this stack's. In trials with P alone, no chain of bonds joined the silica to the hafnia in 3 of 16 cells. The shift of such a cell is that of two separate faces with the oxide between them, and not of a bonded gate stack.", "check_against_measurements": "This method missed its check: for six elements, differences between mean shifts were 0.32 V off, where 0.25 was allowed and predicting no change gives 0.44. That supports a large change's direction, and not its size. The other quantities are unchecked. No measured shift was compared for Ca. No measured shift was compared for P.", "limits": "There is no silicon channel, gate metal or fixed charge, and the layer was put at the interface by hand. The potentials have no explicit long-range electrostatics. PET-MAD's energies favour large dipoles more than r²SCAN's do, so it probably exaggerates differences between layers. The slab's free faces can set its gap. The melt's height is fixed by an assumed volume for each oxide, which the added thickness mostly repeats.", "note": "This is one small glass. Its step scatters from glass to glass by 0.6 to 1.2 V, depending on the layer, so only the mean of many is a prediction. A state's shares are as the DFT code divides it among the atoms, and another division would give other shares.", "zero_of_the_shifts": "The blank only adds HfO₂ to HfO₂, which should shift nothing, yet its vacuum step lies 0.26 ± 0.05 V from that of the stack with no layer, for an unknown cause. So the zero of these shifts is unsure by about that much, and those from the blank were mostly more negative than the measured ones.", "threshold_shift_of_all_cells_V": {"mean": -0.69, "standard_error": 0.088, "cells": 128, "mean_from_the_stack_with_no_layer": -0.425}, "r2SCAN": {"vacuum_step_hafnia_less_silica_eV": -1.059, "slab_gap_eV": 4.335, "highest_filled_state_shares": {"O": 0.95, "Si": 0.04, "Hf": 0.01, "Ca": 0.01, "P": 0.0}, "lowest_empty_state_shares": {"O": 0.39, "Si": 0.0, "Hf": 0.6, "Ca": 0.0, "P": 0.0}, "threshold_shift_V": -0.043, "largest_force_left_eV_per_angstrom": 0.107, "dopants": {"Ca": {"effective_coordination_number": 4.51, "oxygen_bond_angstrom": 2.356, "share_of_its_oxygens_on_Si": 0.7, "share_of_its_oxygens_on_Hf": 0.35}, "P": {"effective_coordination_number": 3.92, "oxygen_bond_angstrom": 1.538, "share_of_its_oxygens_on_Si": 0.12, "share_of_its_oxygens_on_Hf": 0.62}}, "Si_O_Si_bridges": 41, "oxygens_on_one_Si": 14, "O_O_bonds": 0}, "structure_from_the_learned_potentials": {"cell_angstrom": [10.5, 10.5, 29.0], "elements": "O Si O Si O O Si Si O Si O Si O O O O Si O O O O Si Si O O O Si O O O O O Si O O O O Si O O O O Si O O Si Si Si O O O Si O O Si O O O O O O Si Si O O O O O Si Si Si Si O O O O O Hf O Hf O Hf O O O O Hf O O O Hf O O O Hf Hf O O O O O Hf O O O Hf O O O O O Hf Hf Hf Hf Hf Hf O O Hf O O O O Hf Hf O Hf O O Hf O Hf O O O O Hf Hf Hf O O O O O O Ca Ca P Ca O O P O O O O Ca O Ca O O Ca", "tags": "1100011110000011101010000110011010101000100101000000110010011111111111001212111211112212122112111112212212221221121221222122121222221111221212111111111111111111111", "positions_angstrom": [[9.67, 9.585, 15.853], [8.587, 3.954, 12.726], [5.775, 4.204, 5.517], [0.482, 7.724, 6.16], [7.397, 4.171, 7.527], [2.828, 3.658, 9.929], [5.83, 0.891, 9.866], [3.752, 0.517, 11.861], [7.182, 4.694, 12.881], [7.151, 4.893, 6.08], [1.87, 5.605, 8.395], [2.647, 4.184, 8.406], [4.549, 8.046, 6.418], [10.038, 4.964, 7.391], [6.56, 2.31, 9.518], [5.675, 6.12, 11.081], [5.794, 7.086, 9.858], [0.224, 9.252, 5.616], [7.333, 7.765, 9.841], [6.677, 8.81, 7.531], [2.836, 1.8, 11.803], [1.114, 0.074, 6.068], [10.056, 5.0, 5.76], [2.691, 8.866, 8.321], [0.391, 0.531, 7.436], [4.741, 8.335, 9.947], [2.106, 6.698, 13.452], [0.072, 7.45, 7.735], [1.223, 1.496, 5.287], [10.276, 6.027, 9.937], [0.571, 2.799, 11.071], [8.544, 4.627, 5.256], [3.709, 9.456, 9.469], [0.797, 4.043, 5.28], [2.332, 4.161, 12.512], [3.434, 2.932, 5.571], [6.986, 10.292, 9.776], [5.918, 7.465, 7.049], [4.088, 4.281, 7.67], [10.306, 6.548, 5.278], [3.818, 10.434, 13.334], [8.363, 1.619, 7.621], [0.286, 5.98, 8.416], [9.757, 5.052, 12.288], [2.669, 10.062, 6.121], [5.927, 2.949, 15.511], [9.507, 0.617, 8.244], [7.537, 9.067, 8.876], [5.611, 6.534, 8.341], [2.092, 7.518, 6.108], [8.942, 9.605, 8.348], [4.738, 3.371, 6.474], [8.551, 2.716, 11.599], [9.757, 1.104, 9.749], [7.131, 2.637, 8.011], [1.788, 3.089, 7.533], [9.505, 7.692, 11.973], [5.706, 2.26, 7.244], [6.842, 6.506, 6.112], [8.224, 6.336, 15.565], [4.543, 0.296, 9.001], [9.827, 1.77, 11.217], [4.124, 8.926, 13.955], [5.377, 8.222, 13.315], [2.566, 8.294, 13.623], [2.935, 9.929, 10.854], [5.246, 0.944, 11.379], [10.032, 0.607, 12.323], [2.108, 3.164, 11.316], [10.319, 6.373, 11.543], [1.808, 2.898, 5.896], [3.081, 8.616, 6.756], [0.465, 5.661, 17.814], [2.015, 9.046, 23.74], [2.388, 2.232, 18.76], [5.515, 9.044, 23.736], [4.699, 7.718, 18.446], [0.344, 6.772, 19.413], [2.851, 6.994, 16.327], [3.766, 2.647, 23.302], [1.999, 0.128, 20.12], [3.782, 1.005, 19.545], [4.216, 10.476, 17.828], [5.589, 5.51, 20.041], [3.768, 4.116, 21.912], [7.267, 4.115, 21.92], [5.714, 3.935, 18.496], [2.024, 6.603, 23.685], [7.213, 0.694, 17.858], [0.265, 4.119, 21.924], [7.265, 2.642, 23.307], [0.92, 6.192, 14.395], [5.579, 0.144, 20.164], [9.015, 6.602, 23.692], [3.706, 6.464, 19.541], [0.397, 1.358, 19.533], [9.879, 8.062, 18.251], [7.448, 8.492, 19.231], [1.959, 5.311, 20.008], [2.019, 3.795, 23.732], [7.269, 1.39, 21.721], [8.476, 9.515, 17.892], [3.774, 6.644, 21.726], [0.258, 1.393, 21.726], [3.49, 5.932, 13.835], [5.518, 5.234, 22.208], [0.263, 9.365, 21.927], [7.268, 6.643, 21.73], [7.068, 5.664, 17.75], [3.764, 9.364, 21.92], [9.013, 3.794, 23.74], [1.7, 4.07, 18.192], [3.682, 5.307, 15.772], [3.767, 7.896, 23.313], [3.26, 8.615, 17.356], [0.265, 7.898, 23.32], [9.015, 5.234, 22.216], [2.176, 7.775, 19.026], [5.516, 1.35, 23.672], [7.265, 7.895, 23.316], [3.764, 1.39, 21.721], [8.986, 0.456, 19.961], [7.267, 9.362, 21.922], [5.517, 6.6, 23.686], [5.799, 0.083, 16.485], [0.264, 2.646, 23.31], [5.103, 2.566, 19.709], [5.516, 10.478, 22.203], [0.267, 6.645, 21.735], [9.013, 9.046, 23.744], [2.014, 10.482, 22.209], [5.513, 3.792, 23.733], [7.329, 6.638, 19.586], [4.811, 3.687, 14.641], [5.67, 6.026, 15.77], [9.06, 5.847, 20.066], [2.014, 1.354, 23.677], [9.014, 10.482, 22.21], [7.114, 1.479, 19.686], [2.018, 5.235, 22.21], [2.153, 4.06, 16.202], [9.011, 1.352, 23.683], [1.409, 6.778, 11.921], [7.468, 3.294, 19.066], [5.285, 2.618, 16.976], [4.339, 9.277, 15.562], [0.867, 3.849, 14.302], [7.186, 7.054, 12.696], [7.076, 5.598, 16.172], [10.411, 7.13, 16.139], [10.337, 0.397, 17.759], [1.592, 9.61, 16.528], [0.363, 10.484, 16.328], [3.819, 4.963, 18.076], [0.473, 1.168, 15.4], [9.228, 3.222, 14.022], [7.097, 9.16, 16.464], [4.835, 4.578, 12.51], [6.516, 1.482, 15.062], [8.865, 1.079, 14.285], [0.064, 3.141, 18.939], [7.155, 4.034, 15.902], [0.754, 9.214, 12.101]]}, "structure_after_r2SCAN": {"cell_angstrom": [10.5, 10.5, 29.0], "elements": "O Si O Si O O Si Si O Si O Si O O O O Si O O O O Si Si O O O Si O O O O O Si O O O O Si O O O O Si O O Si Si Si O O O Si O O Si O O O O O O Si Si O O O O O Si Si Si Si O O O O O Hf O Hf O Hf O O O O Hf O O O Hf O O O Hf Hf O O O O O Hf O O O Hf O O O O O Hf Hf Hf Hf Hf Hf O O Hf O O O O Hf Hf O Hf O O Hf O Hf O O O O Hf Hf Hf O O O O O O Ca Ca P Ca O O P O O O O Ca O Ca O O Ca", "tags": "1100011110000011101010000110011010101000100101000000110010011111111111001212111211112212122112111112212212221221121221222122121222221111221212111111111111111111111", "positions_angstrom": [[10.108, 9.756, 15.649], [8.649, 4.015, 12.748], [5.775, 4.204, 5.517], [0.482, 7.724, 6.16], [7.397, 4.171, 7.527], [2.871, 3.664, 9.92], [5.814, 0.896, 9.831], [3.697, 0.54, 11.792], [7.22, 4.694, 12.958], [7.151, 4.893, 6.08], [1.87, 5.605, 8.395], [2.647, 4.184, 8.406], [4.549, 8.046, 6.418], [10.038, 4.964, 7.391], [6.568, 2.311, 9.511], [5.764, 6.096, 11.072], [5.843, 7.072, 9.857], [0.224, 9.252, 5.616], [7.374, 7.756, 9.822], [6.677, 8.81, 7.531], [2.6, 1.66, 11.63], [1.114, 0.074, 6.068], [10.056, 5.0, 5.76], [2.691, 8.866, 8.321], [0.391, 0.531, 7.436], [4.777, 8.305, 9.931], [2.251, 6.767, 13.352], [0.072, 7.45, 7.735], [1.223, 1.496, 5.287], [10.283, 6.057, 9.933], [0.533, 2.976, 10.984], [8.544, 4.627, 5.256], [3.741, 9.415, 9.453], [0.797, 4.043, 5.28], [2.463, 4.039, 12.519], [3.434, 2.932, 5.571], [6.968, 10.287, 9.788], [5.918, 7.465, 7.049], [4.088, 4.281, 7.67], [10.306, 6.548, 5.278], [3.836, 10.556, 13.295], [8.363, 1.619, 7.621], [0.286, 5.98, 8.416], [9.74, 5.178, 12.291], [2.669, 10.062, 6.121], [6.084, 3.062, 15.41], [9.507, 0.617, 8.244], [7.537, 9.067, 8.876], [5.611, 6.534, 8.341], [2.092, 7.518, 6.108], [8.942, 9.605, 8.348], [4.738, 3.371, 6.474], [8.573, 2.797, 11.598], [9.766, 1.144, 9.737], [7.131, 2.637, 8.011], [1.788, 3.089, 7.533], [9.611, 7.8, 11.952], [5.706, 2.26, 7.244], [6.842, 6.506, 6.112], [8.405, 6.428, 15.294], [4.554, 0.259, 8.96], [9.852, 1.873, 11.178], [4.252, 9.05, 13.86], [5.479, 8.39, 13.13], [2.7, 8.366, 13.557], [2.983, 9.85, 10.846], [5.151, 1.073, 11.3], [10.113, 0.722, 12.283], [2.099, 3.154, 11.271], [10.372, 6.449, 11.526], [1.808, 2.898, 5.896], [3.081, 8.616, 6.756], [0.765, 5.844, 17.69], [2.364, 9.254, 23.572], [2.705, 2.405, 18.593], [5.864, 9.252, 23.568], [5.025, 7.878, 18.262], [0.675, 6.982, 19.257], [3.068, 7.202, 16.179], [4.114, 2.854, 23.134], [2.358, 0.316, 19.958], [4.135, 1.216, 19.379], [4.553, 10.603, 17.721], [5.933, 5.678, 19.861], [4.117, 4.324, 21.744], [7.616, 4.323, 21.752], [6.076, 4.101, 18.254], [2.372, 6.811, 23.517], [7.518, 0.859, 17.708], [0.613, 4.327, 21.756], [7.613, 2.85, 23.139], [1.124, 6.204, 14.333], [5.93, 0.356, 20.002], [9.363, 6.81, 23.524], [4.062, 6.625, 19.368], [0.746, 1.526, 19.375], [10.227, 8.268, 18.076], [7.781, 8.695, 19.022], [2.306, 5.496, 19.849], [2.367, 4.003, 23.564], [7.618, 1.598, 21.553], [8.816, 9.723, 17.703], [4.122, 6.852, 21.558], [0.606, 1.601, 21.558], [3.652, 6.005, 13.653], [5.866, 5.441, 22.04], [0.611, 9.572, 21.759], [7.617, 6.85, 21.562], [7.328, 5.976, 17.56], [4.112, 9.572, 21.752], [9.362, 4.001, 23.572], [1.998, 4.247, 18.1], [3.858, 5.492, 15.633], [4.115, 8.103, 23.145], [3.545, 8.799, 17.239], [0.614, 8.106, 23.152], [9.364, 5.442, 22.048], [2.51, 7.955, 18.897], [5.865, 1.558, 23.504], [7.614, 8.102, 23.148], [4.113, 1.597, 21.553], [9.328, 0.642, 19.795], [7.616, 9.57, 21.754], [5.865, 6.808, 23.518], [6.082, 0.256, 16.35], [0.612, 2.854, 23.142], [5.469, 2.785, 19.532], [5.865, 10.686, 22.035], [0.616, 6.853, 21.567], [9.362, 9.254, 23.576], [2.362, 10.69, 22.041], [5.861, 4.0, 23.565], [7.652, 6.852, 19.43], [4.938, 3.82, 14.613], [5.868, 6.259, 15.553], [9.382, 6.065, 19.891], [2.362, 1.562, 23.509], [9.362, 10.69, 22.042], [7.46, 1.69, 19.521], [2.367, 5.443, 22.042], [2.388, 4.216, 16.114], [9.36, 1.559, 23.515], [1.489, 6.804, 11.857], [7.822, 3.488, 18.826], [5.524, 2.604, 16.874], [4.618, 9.412, 15.436], [1.045, 3.792, 14.329], [7.245, 7.055, 12.746], [7.244, 5.812, 16.006], [10.596, 7.209, 15.992], [10.62, 0.626, 17.571], [2.009, 9.986, 16.417], [0.721, 10.73, 16.162], [4.157, 5.138, 17.878], [0.759, 1.428, 15.244], [9.352, 3.297, 14.014], [7.499, 9.419, 16.201], [4.913, 4.519, 12.412], [6.72, 1.651, 14.883], [9.033, 1.14, 14.264], [0.384, 3.325, 18.856], [7.212, 4.209, 15.96], [0.817, 9.322, 12.069]]}, "run_times": ["melt and quench of 2 cells with the learned potential PET-MAD, 64 runs (163 atoms): 2,156 to 5,299 s each on 4 vCPUs (AMD EPYC, Intel Xeon).", "r²SCAN relaxation, 128 runs (163 atoms): 114 to 1,486 s each on 16 vCPUs (AMD EPYC, Intel Xeon).", "HSE06 single point, 4 runs (163 atoms): 415 to 686 s each on 16 vCPUs (AMD EPYC, Intel Xeon)."]}